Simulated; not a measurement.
{"formula": "CuCl", "space_group": "F-43m", "property": "surface energy and band edges", "of": {"face": "(2 1 0)", "terminations": ["half a plane of Cu, with Cl at 0.60 Å beneath it as cut", "half a plane of Cu, with Cl at 0.60 Å beneath it as cut"]}, "method": {"name": "r²SCAN on a slab", "program": "dft"}, "notes": ["The cut leaves half of one plane on each side, and a face that ends in a whole plane can have very different values.", "The cut breaks 12.5 Cu–Cl (2.32 Å) bonds per nm², for the two new faces together.", "The slab's two sides end in the same planes, but their atoms may lie differently, so its energy and stress are their means, and any pair of numbers has one for each.", "The slab is bare and stoichiometric. A learned potential (PET-OMat) chose its cut and starting positions, from which r²SCAN relaxed it, with its middle held.", "The remaining notes are on the crystal's structure and ground state.", "Another structure of this formula, one from Alexandria in space group I4/m, lies 24 meV per atom below the crystal.", "A real form can lie above another if it is made at high pressure or temperature. DFT can also misrank two forms, as r²SCAN puts rutile above anatase, and hcp Co above bcc.", "r²SCAN binds monovalent Cu in halides too weakly against divalent Cu and the metal, by 0.3 to 0.5 eV for each Cu atom in our tests against measurement. So it makes the real CuCl, CuBr and CuI unstable, and halides with less Cu too stable.", "r²SCAN puts Cu's and Ag's filled d levels too high, so such a compound's gap is typically 1 to 2 eV too narrow, and can close."], "caution": "Some of these results are doubtful; see the notes after them.", "structure": {"cell": {"a": 5.357}, "sites": [["Cu", "4a", 0, 0, 0], ["Cl", "4c", 0.25, 0.25, 0.25]], "relaxed_in": "r²SCAN", "starting_structure": "a measured one from the Crystallography Open Database", "slab": {"atoms": 52, "thickness_A": 15.6, "surface_cell": {"a": 6.56, "b": 10.02, "gamma": 102.6}}}, "values": {"mean_surface_energy_J_per_m2": null, "ionisation_energy_eV": null, "electron_affinity_eV": null}, "ground_state": {"method": "r²SCAN", "program": "dft", "energy_above_hull_meV_per_atom": 53, "magnetic_order": "none"}, "notes_on_the_results": {"notes": ["More than 3.5 Å below the face, neighbouring atoms move 0.6 Å against each other as the slab relaxes, so it may no longer be a piece of this crystal. So its figures are unreliable, and none is given as a value."], "on_the_method": {"known_error": "None applies, since it gives no value."}}, "run_times": {"this_property": ["The learned potential PET-OMat, first guess at the structure, which DFT may not use (2 atoms): 10 s on 4 vCPUs (AMD EPYC).", "The learned potential PET-OMat, screening and relaxations of candidate slabs, 4 runs (at most 128 atoms): from 27 s (1 face) to 2.5 min (7 faces) on 16 vCPUs, summing to 6.0 min.", "r²SCAN relaxation in a fixed cell, 9 runs (cell with vacuum): from 15 s (16 atoms, 30 k-points, 4 steps) to 2.1 min (52 atoms, 10 k-points, 6 steps) on 16 vCPUs, summing to 7.0 min.", "r²SCAN single point, 12 runs: from 17 s (2 atoms, 864 k-points) to 98 s (22 atoms, 48 k-points, cell with vacuum) on 4 vCPUs (Intel Xeon), summing to 8.6 min.", "r²SCAN single point, 14 runs: from 12 s (32 atoms, 36 k-points, cell with vacuum) to 6.8 min (72 atoms, 56 k-points, cell with vacuum) on 16 vCPUs, summing to 20 min.", "r²SCAN single point with band energies, 3 runs (cell with vacuum): from 22 s (32 atoms, 36 k-points, bands at 17 k-points) to 98 s (44 atoms, 24 k-points, bands at 21 k-points) on 16 vCPUs, summing to 3.0 min.", "r²SCAN single point with band energies, 2 runs (2 atoms, bands at 1 k-point): 7 s (7×7×7 k-mesh) and 7 s (8×8×8 k-mesh) on 4 vCPUs (Intel Xeon).", "HSE06 single point (2 atoms, 7×7×7 k-mesh): 6 s on 16 vCPUs (AMD EPYC).", "HSE06 single point, 2 runs (cell with vacuum): 24 s (24 atoms, 9 k-points) and 84 s (32 atoms, 10 k-points) on 16 vCPUs (AMD EPYC).", "Together these used 11 vCPU-hours.", "These runs were for 8 cuts of its faces together."]}}